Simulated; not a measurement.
{"step": "CH3CH2I* → C2H5* + I*", "face": "Rh(111)", "about": "Part of a network of reactions for the thermal atomic layer deposition of Rh on itself. The slab was cut from the crystal at rev-vdW-DF2's lattice (a = 3.811 Å), and is 6.6 Å thick, with its lowest 50% of atoms held. In rev-vdW-DF2's tests of this slab with Cl, CO and an adatom, a finer k-mesh than the energies' moved an energy of adsorption by up to 0.01 eV (0.6%), a wider cell (where the site was the same) by 0.04 eV (2.1%), and more held layers by 0.06 eV (3.0%), where the percentages are of those energies' mean size. The clean slab has no moment in rev-vdW-DF2, but r²SCAN+rVV10 has a magnetic state that is 3 meV an atom lower, which isn't used.", "method": "Plane-wave PAW DFT in our DFT code. rev-vdW-DF2 made the structures and vibrations, from starts that learned potentials proposed, and r²SCAN+rVV10, optB88-vdW and RPBE are single points on those structures. optB88-vdW is close kin to rev-vdW-DF2, so their agreement shows little, and RPBE has no dispersion, so it binds large fragments too weakly. A star marks what is adsorbed. Each fragment is alone in its cell on a clean face, where a film that grows is crowded and rough. Energies are electronic, with no zero-point energy unless they say so. The slab is Rh64, with its lowest 32 atoms held, in a cell of 1.01 nm² by 25 Å, with a dipole correction. Its k-mesh is 2×2 shifted for structures and 3×3 shifted for energies, which are extrapolated from a Gaussian smearing of 0.2 eV. Each energy had a search for lower electronic states. rev-vdW-DF2's also tested for a magnet, and the other methods have spin only where it found one. Wavenumbers are with the slab held still, so by the reduced mass the stretch of a bond to one of its atoms is too low, by up to about half where that atom is much the lighter. Reactants and products are each at their lowest found, and apart, from runs that aren't among those timed here. Free molecules and solids were relaxed in rev-vdW-DF2 too, in cells and meshes of their own, and each method has one cutoff for them and the slab. Atoms count as bonded within 1.22 times the sum of their covalent radii plus 0.1 Å, and hollows of different stacking aren't told apart.", "search": "The learned potential PET-MAD began 18 scans and 40 guesses with the bonds half made, and refined the lowest, which it also tried at 24 other places. Another learned potential climbed from 32 copies of the lowest tops. DFT tried 3 of the lowest paths, and a lower one may exist. Moves between sites and conformers are taken to be faster than the step. One calculator jumped between all these structures, which is the likely cause of any warning on its trajectory's energy.", "known_errors": ["Against 15 barriers of small molecules on Ru, Rh, Ir and NiAl, derived from measurements (three are those of functionals that match molecular beams, one of them RPBE), the mean absolute error was 0.41 eV (46% of the mean size) in rev-vdW-DF2, 0.50 (55%) in r²SCAN+rVV10, 0.35 (39%) in optB88-vdW and 0.16 (18%) in RPBE. On average rev-vdW-DF2 put the 7 from the gas 0.56 eV (77%) too low, the 5 splittings on the surface 0.29 eV (31%) too low and the 3 recombinations 0.28 eV (22%) too high. In rev-vdW-DF2, 29 differences between them of over 0.2 eV (0.87 on average) were 58% off, and 86% had the right sign. So rev-vdW-DF2 missed our pass mark (0.2 eV and 25%, with differences under 50% off and 85% right in sign). RPBE met it. Trends between faces are barely tested. No measured case had a halogen, a precursor or a large ligand, or was on Mo or a silicide.", "A random 162 steps were searched again on PET-MAD alone, about three times as hard and from another seed. In rev-vdW-DF2 its top was over 0.1 eV lower (about 14% of a typical barrier) in 24, and that much higher in 11. Only 10 of the lower ones were converged saddles that lead to the products, and those were at most 0.5 eV lower.", "As a test of the program alone, VASP made r²SCAN+rVV10 single points on the same structures for 1099 steps of smaller fragments without spin. Its barriers differed from our DFT code's by a mean 0.004 eV (0.6% of their mean size), and by at most 0.03."], "outcome": "The top is a saddle that was converged on DFT's forces, with a negative curvature along its mode. DFT relaxations from its two sides gave the structures before and after it. Those could stop at 0.05 eV/Å, so either may be a shelf and no true minimum.", "top_above_the_reactants_eV": {"rev-vdW-DF2": 0.39, "r²SCAN+rVV10": 0.39, "optB88-vdW": 0.4, "RPBE": 0.54, "range": "0.15 eV, 35% of their mean size (0.01 eV without RPBE)"}, "top_above_the_free_molecule_eV": {"rev-vdW-DF2": -0.95, "r²SCAN+rVV10": -1.18, "optB88-vdW": -0.92, "RPBE": 0.22, "range": "1.40 eV, 171% of their mean size (0.26 eV without RPBE)", "signs": "differ, but only by RPBE's"}, "reaction_energy_eV": {"rev-vdW-DF2": -1.21, "r²SCAN+rVV10": -1.4, "optB88-vdW": -1.21, "RPBE": -1.01, "range": "0.39 eV, 32% of their mean size (0.19 eV without RPBE)", "signs": "agree"}, "rates": {"about": "By transition-state theory, at kT/h over the highest in free energy of the top and the two sides, with no tunnelling, diffusion or count of equivalent paths. Where two fragments meet, a constant is per site, and is to be multiplied by both coverages. The adsorbate's atoms vibrate harmonically on a rigid slab, with imaginary modes and those under 50 cm⁻¹ raised to that, which understates the entropy of what is loosely bound.", "°C": [200, 300, 400], "forward": {"rev-vdW-DF2_zero_point_change_to_the_top_eV": -0.08, "rev-vdW-DF2_prefactor_over_the_top_at_300_°C_per_s": "7.7e+12", "log10_rate_constant_per_s": {"rev-vdW-DF2": [9.6, 10.2, 10.7], "r²SCAN+rVV10": [9.6, 10.2, 10.7], "optB88-vdW": [9.5, 10.1, 10.6], "RPBE": [8.0, 8.9, 9.5], "range": [1.6, 1.3, 1.2], "range_without_RPBE": [0.1, 0.1, 0.1]}}, "backward": {"rev-vdW-DF2_zero_point_change_to_the_top_eV": -0.05, "rev-vdW-DF2_prefactor_over_the_top_at_300_°C_per_s": "9.1e+12", "log10_rate_constant_per_s": {"rev-vdW-DF2": [-3.6, -0.7, 1.4], "r²SCAN+rVV10": [-5.6, -2.3, 0.0], "optB88-vdW": [-3.7, -0.7, 1.3], "RPBE": [-3.1, -0.2, 1.8], "range": [2.5, 2.1, 1.8], "range_without_RPBE": [2.0, 1.6, 1.4]}}, "from_the_gas": {"about": "Of an ideal gas that is trapped at every collision, and then either leaves or takes this step, on 15 sites a nm².", "collisions_per_site_and_s_at_10_Pa": [6500.0, 5900.0, 5400.0], "log10_chance_per_collision": {"rev-vdW-DF2": [0.0, 0.0, 0.0], "r²SCAN+rVV10": [0.0, 0.0, 0.0], "optB88-vdW": [0.0, 0.0, 0.0], "RPBE": [-5.4, -4.9, -4.6], "range": [5.4, 4.9, 4.6], "range_without_RPBE": [0.0, 0.0, 0.0]}}}, "in_rev-vdW-DF2": {"apart": {"CH3CH2I*": "I to 3 Rh", "C2H5*": "C to 1 Rh", "I*": "I to 3 Rh"}, "along_the_path": {"before": {"eV_against_the_top_on_the_structures_mesh": -0.39, "parting_C5–I8_Å": 2.28, "bonded": "I to 3 Rh"}, "top": {"eV_against_the_top_on_the_structures_mesh": 0.0, "parting_C5–I8_Å": 2.73, "bonded": "I to 3 Rh"}, "after": {"eV_against_the_top_on_the_structures_mesh": -1.42, "parting_C5–I8_Å": 3.75, "bonded": "C to 1 Rh; I to 3 Rh"}}, "at_the_top": {"bonds_to_the_slab_Å": {"I8–Rh(s)": [2.59, 2.6, 2.81]}, "own_bonds_Å": {"C1–H2": 1.1, "C1–H3": 1.11, "C1–H4": 1.11, "C1–C5": 1.49, "C5–H6": 1.11, "C5–H7": 1.09}, "bader_charge_e": 0.12, "bader_charges_e": {"C1": 0.03, "H2": 0.01, "H3": 0.02, "H4": 0.03, "C5": -0.14, "H6": 0.03, "H7": 0.04, "I8": 0.1}, "work_function_eV": {"clean": 5.43, "with_it": 4.5}, "d_band_centre_of_the_bonded_atoms_when_clean_eV": -1.77, "largest_move_of_a_slab_atom_Å": 0.08, "wavenumbers_cm-1": "306i 45 49 80 90 104 139 182 200 497 771 836 955 1046 1139 1329 1374 1395 1402 2777 2823 2893 3003 3071", "structure_Å": "C1 0.00 0.00 3.35; H2 -0.74 -0.16 4.14; H3 -0.48 0.58 2.54; H4 0.80 0.66 3.75; C5 0.59 -1.27 2.84; H6 1.42 -1.17 2.12; H7 0.78 -2.09 3.54; I8 -1.62 -2.70 2.15; Rh(s) -3.26 -3.64 0.07; Rh(s) -1.92 -1.25 0.02; Rh(s) -0.51 -3.67 0.02"}}, "notes": ["No barrier was sought between the gas and its adsorbed state."], "run_times": ["a search for a fragment's poses with the learned potential PET-MAD (72 atoms): 374 s on 16 vCPUs (AMD EPYC).", "a search for a step's saddles with the learned potential PET-MAD (72 atoms): 909 s on 16 vCPUs (AMD EPYC).", "rev-vdW-DF2 search for a saddle and its ends in our DFT code, with the learned potential PET-MAD choosing the steps, 2 runs (72 atoms): 628 to 637 s each on 16 vCPUs (AMD EPYC).", "rev-vdW-DF2 relaxation of a slab in our DFT code (64 atoms): 27 s on 16 vCPUs (AMD EPYC).", "rev-vdW-DF2 single point on a slab in our DFT code, with a search for lower electronic states, 3 runs (64 to 72 atoms): 18 to 453 s each on 16 vCPUs (AMD EPYC).", "r²SCAN+rVV10 single point on a slab in our DFT code, with a search for lower electronic states, 2 runs (64 to 72 atoms): 101 to 172 s each on 16 vCPUs (AMD EPYC).", "optB88-vdW single point on a slab in our DFT code, with a search for lower electronic states, 2 runs (64 to 72 atoms): 40 to 73 s each on 16 vCPUs (AMD EPYC).", "RPBE single point on a slab in our DFT code, with a search for lower electronic states, 2 runs (64 to 72 atoms): 29 to 52 s each on 16 vCPUs (AMD EPYC).", "searches for saddles and their ends with a learned potential, and not DFT (72 atoms): 19 s on one shared H100.", "rev-vdW-DF2 force constants of an adsorbate by finite differences in our DFT code, 2 runs (72 atoms): 344 to 437 s each on 16 vCPUs (AMD EPYC)."]}